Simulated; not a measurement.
{"material": "amorphous SiO₂/largely crystalline HfO₂ with an oxide layer of 50% Dy and 50% Hg", "family": "dipole layers between amorphous silica and largely crystalline hafnia", "design": {"dopant": "Hg", "codopant": "Dy", "share": 50}, "added_cations_1e14_per_cm2": {"Dy": 3.63, "Hg": 3.63}, "method": "Learned potentials made this structure. NEP89 quenched the two films, and PET-MAD relaxed them, and then, with every mass set to 25 u, melted the middle of the stack at 5000 K, held it at 3200 K for 4.5 ps, cooled it to 1400 K in 9 ps and then to 100 K, and relaxed it. r²SCAN in our DFT code at 500 eV (PAW, Γ point, dipole correction) then relaxed it for up to 12 steps, towards 0.12 eV/Å. Atoms tagged 0 stayed where the potentials put them, and those tagged 2 moved as one body. The undoped stacks' and crystalline oxides' values were calculated beforehand in our DFT code, with the same PAW files. A threshold shift is the vacuum step of a blank, which is the same stack with a layer of HfO₂, less this stack's. The learned potential is poor for open 4f shells, so it melted Y in place of Dy, and only the DFT relaxation tells the two apart. There Dy is trivalent, with its 4f electrons held in the core, so their levels are left out of the gap.", "check_against_measurements": "This method missed its check: for six elements, differences between mean shifts were 0.32 V off, where 0.25 was allowed and predicting no change gives 0.44. That supports a large change's direction, and not its size. The other quantities are unchecked. Measured with Dy alone, in other stacks: about −0.25 V from a 1 nm cap, of which an unknown share reached the interface (Van Elshocht et al., Journal of Vacuum Science and Technology B 27, 209, 2009). No measured shift was compared for Hg.", "limits": "There is no silicon channel, gate metal or fixed charge, and the layer was put at the interface by hand. The potentials have no explicit long-range electrostatics. PET-MAD's energies favour large dipoles more than r²SCAN's do, so it probably exaggerates differences between layers. The slab's free faces can set its gap. The melt's height is fixed by an assumed volume for each oxide, which the added thickness mostly repeats.", "note": "This is one small glass. Its step scatters from glass to glass by 0.6 to 1.2 V, depending on the layer, so only the mean of many is a prediction. A state's shares are as our DFT code divides it among the atoms, and another division would give other shares.", "caution": "Some of these results are doubtful; see the notes after them.", "zero_of_the_shifts": "The blank only adds HfO₂ to HfO₂, which should shift nothing, yet its vacuum step lies 0.26 ± 0.05 V from that of the stack with no layer, for an unknown cause. So the zero of these shifts is unsure by about that much, and those from the blank were mostly more negative than the measured ones.", "r2SCAN": {"vacuum_step_hafnia_less_silica_eV": -0.383, "slab_gap_eV": 2.634, "highest_filled_state_shares": {"O": 0.81, "Si": 0.01, "Hf": 0.02, "Hg": 0.15, "Dy": 0.01}, "lowest_empty_state_shares": {"O": 0.5, "Si": 0.03, "Hf": 0.03, "Hg": 0.43, "Dy": 0.02}, "threshold_shift_V": -1.202, "largest_force_left_eV_per_angstrom": 0.265, "dopants": {"Dy": {"effective_coordination_number": 4.67, "oxygen_bond_angstrom": 2.214, "share_of_its_oxygens_on_Si": 0.62, "share_of_its_oxygens_on_Hf": 0.31}, "Hg": {"effective_coordination_number": 2.47, "oxygen_bond_angstrom": 2.086, "share_of_its_oxygens_on_Si": 0.67, "share_of_its_oxygens_on_Hf": 0.33}}, "Si_O_Si_bridges": 40, "oxygens_on_one_Si": 16, "O_O_bonds": 0}, "structure_from_the_learned_potentials": {"cell_angstrom": [10.5, 10.5, 29.0], "elements": "O O Si O O O O Si O O O Si O O O Si O Si Si O O O O O O O Si O Si Si O O O Si O O Si O Si O Si O O O O Si O O Si O Si O O O O Si O O Si O O Si Si O O Si Si O Si Si O O O Hf O Hf O Hf Hf Hf Hf Hf O O O O O Hf O O O O O O O Hf O Hf O Hf O Hf O O Hf O Hf O Hf O O O Hf O O O O Hf O O O O O Hf O Hf Hf O O O Hf O Hf O O O O Hf O Hf O O O O O O O O Hg O Hg Dy O Hg O Dy Dy O Hg O O Dy", "tags": "011101100111100111110100110110010101000001100110000011000111101100001101111222121222221211121211222122211122121111222122121211211211111122222121111111111111111111", "positions_angstrom": [[8.967, 6.445, 8.18], [10.197, 7.587, 14.252], [7.221, 4.624, 14.891], [5.066, 6.899, 9.598], [9.405, 0.626, 8.066], [8.232, 2.777, 11.892], [9.148, 4.906, 10.331], [9.169, 3.607, 6.311], [5.308, 5.463, 5.352], [1.581, 1.898, 12.53], [5.775, 7.355, 17.836], [5.96, 7.121, 16.181], [0.497, 0.178, 10.182], [7.286, 8.563, 7.944], [1.901, 3.538, 7.593], [1.706, 3.371, 11.959], [8.434, 0.459, 10.609], [2.074, 4.328, 8.996], [9.656, 0.914, 9.648], [2.378, 9.285, 9.332], [4.008, 9.13, 7.433], [3.652, 4.752, 9.183], [6.119, 5.39, 7.785], [0.86, 5.498, 8.853], [5.764, 9.324, 10.424], [7.662, 0.552, 13.247], [3.455, 10.267, 8.428], [9.935, 2.471, 9.98], [0.823, 9.076, 9.928], [6.698, 5.622, 6.233], [3.082, 10.198, 5.271], [0.156, 4.031, 12.132], [2.336, 0.606, 7.604], [1.078, 7.871, 15.02], [7.866, 4.524, 5.886], [3.799, 0.165, 11.482], [9.377, 0.523, 6.439], [7.292, 7.122, 5.877], [1.704, 3.716, 5.99], [3.676, 7.601, 5.137], [1.979, 0.696, 6.01], [0.95, 8.446, 11.392], [6.974, 5.933, 15.876], [3.804, 6.419, 7.317], [4.608, 0.813, 8.951], [3.171, 6.066, 16.266], [6.106, 1.385, 11.166], [8.884, 2.026, 5.987], [8.414, 7.812, 8.854], [9.402, 3.874, 7.896], [4.685, 5.792, 8.508], [0.396, 0.261, 5.862], [1.894, 3.446, 10.323], [1.94, 6.495, 15.278], [2.661, 4.949, 5.428], [9.754, 5.168, 8.801], [0.123, 4.007, 5.629], [2.85, 4.236, 12.72], [7.604, 1.242, 11.799], [5.57, 7.14, 12.092], [7.594, 7.444, 10.219], [7.172, 8.71, 6.31], [9.467, 3.487, 11.143], [8.341, 5.029, 13.828], [8.358, 9.813, 5.941], [4.127, 9.036, 5.816], [3.829, 6.07, 5.734], [2.122, 2.226, 5.434], [6.006, 7.734, 10.646], [5.071, 0.303, 10.543], [5.762, 9.239, 5.644], [9.902, 8.542, 9.173], [4.481, 6.83, 15.607], [7.384, 3.314, 18.373], [9.08, 2.062, 18.154], [3.847, 9.532, 22.328], [0.346, 5.651, 23.808], [2.094, 1.695, 23.431], [3.885, 8.655, 18.419], [7.343, 4.288, 22.338], [5.622, 5.962, 19.768], [2.096, 6.948, 23.436], [9.085, 5.698, 21.856], [7.347, 8.096, 23.863], [9.083, 0.447, 21.845], [0.345, 8.094, 23.859], [3.819, 9.905, 20.155], [0.345, 4.285, 22.333], [7.418, 9.83, 20.248], [0.535, 7.02, 19.605], [6.618, 8.554, 15.634], [5.598, 8.418, 22.047], [2.021, 4.261, 18.455], [2.094, 5.697, 21.853], [8.944, 7.341, 18.199], [0.085, 8.589, 18.414], [7.343, 2.843, 23.86], [7.345, 9.534, 22.328], [9.092, 3.172, 22.044], [9.111, 5.902, 19.701], [9.094, 8.418, 22.044], [0.344, 9.533, 22.33], [7.34, 0.401, 23.802], [0.307, 1.858, 20.124], [7.354, 8.611, 18.656], [8.953, 9.865, 18.178], [9.091, 1.697, 23.43], [5.593, 3.171, 22.047], [1.996, 0.652, 19.696], [5.596, 5.7, 21.854], [3.549, 4.496, 16.437], [1.972, 9.538, 18.445], [0.281, 3.195, 18.643], [3.56, 0.9, 14.619], [3.846, 0.398, 23.801], [2.097, 3.168, 22.041], [0.345, 2.841, 23.854], [9.023, 0.725, 19.751], [5.592, 0.448, 21.843], [3.846, 8.092, 23.858], [3.657, 1.882, 19.569], [2.095, 8.418, 22.044], [7.395, 4.554, 20.131], [5.597, 6.947, 23.441], [7.276, 7.122, 20.031], [4.016, 3.527, 18.233], [5.593, 1.694, 23.431], [9.179, 4.54, 18.239], [3.935, 7.117, 19.929], [0.337, 0.4, 23.801], [5.467, 0.843, 19.675], [7.266, 1.87, 19.883], [2.207, 5.85, 19.692], [5.709, 4.677, 18.213], [1.9, 9.092, 14.311], [1.53, 1.64, 17.838], [7.342, 5.651, 23.818], [9.094, 6.948, 23.44], [3.842, 2.84, 23.86], [3.845, 4.284, 22.335], [2.092, 0.445, 21.848], [3.954, 4.549, 20.108], [3.845, 5.65, 23.81], [0.294, 4.586, 20.242], [10.207, 0.388, 15.078], [0.18, 9.808, 20.156], [7.656, 3.434, 16.015], [3.632, 9.399, 16.625], [4.217, 5.671, 12.322], [5.601, 2.181, 18.001], [4.597, 2.636, 14.382], [8.515, 9.29, 14.338], [8.066, 8.116, 12.787], [5.072, 9.954, 15.004], [5.664, 9.822, 18.379], [1.969, 10.314, 12.408], [1.836, 0.073, 16.139], [2.86, 6.754, 17.747], [8.994, 1.954, 15.408], [5.823, 4.204, 14.149], [0.653, 8.539, 16.474], [9.264, 6.52, 12.568]]}, "structure_after_r2SCAN": {"cell_angstrom": [10.5, 10.5, 29.0], "elements": "O O Si O O O O Si O O O Si O O O Si O Si Si O O O O O O O Si O Si Si O O O Si O O Si O Si O Si O O O O Si O O Si O Si O O O O Si O O Si O O Si Si O O Si Si O Si Si O O O Hf O Hf O Hf Hf Hf Hf Hf O O O O O Hf O O O O O O O Hf O Hf O Hf O Hf O O Hf O Hf O Hf O O O Hf O O O O Hf O O O O O Hf O Hf Hf O O O Hf O Hf O O O O Hf O Hf O O O O O O O O Hg O Hg Dy O Hg O Dy Dy O Hg O O Dy", "tags": "011101100111100111110100110110010101000001100110000011000111101100001101111222121222221211121211222122211122121111222122121211211211111122222121111111111111111111", "positions_angstrom": [[8.967, 6.445, 8.18], [10.429, 8.002, 13.9], [7.504, 5.224, 14.428], [5.115, 6.926, 9.573], [9.405, 0.626, 8.066], [8.237, 2.869, 11.936], [9.199, 4.951, 10.334], [9.169, 3.607, 6.311], [5.308, 5.463, 5.352], [1.903, 2.009, 12.504], [5.926, 7.959, 17.389], [6.271, 7.704, 15.774], [0.45, 0.166, 10.116], [7.286, 8.563, 7.944], [1.901, 3.538, 7.593], [1.794, 3.488, 11.937], [8.465, 0.522, 10.708], [2.075, 4.34, 8.987], [9.61, 0.972, 9.653], [2.393, 9.362, 9.416], [4.008, 9.13, 7.433], [3.647, 4.773, 9.186], [6.119, 5.39, 7.785], [0.86, 5.498, 8.853], [5.925, 9.399, 10.23], [7.408, 0.77, 13.302], [3.455, 10.267, 8.428], [9.91, 2.512, 10.009], [0.763, 9.057, 9.815], [6.698, 5.622, 6.233], [3.082, 10.198, 5.271], [0.217, 3.958, 12.158], [2.336, 0.606, 7.604], [1.319, 8.39, 14.582], [7.866, 4.524, 5.886], [4.044, 0.111, 11.526], [9.377, 0.523, 6.439], [7.292, 7.122, 5.877], [1.704, 3.716, 5.99], [3.676, 7.601, 5.137], [1.979, 0.696, 6.01], [0.81, 8.307, 11.207], [7.301, 6.535, 15.417], [3.804, 6.419, 7.317], [4.608, 0.813, 8.951], [3.49, 6.714, 15.743], [6.161, 1.523, 10.993], [8.884, 2.026, 5.987], [8.414, 7.812, 8.854], [9.402, 3.874, 7.896], [4.685, 5.792, 8.508], [0.396, 0.261, 5.862], [1.897, 3.436, 10.287], [2.272, 7.078, 14.726], [2.661, 4.949, 5.428], [9.754, 5.168, 8.801], [0.123, 4.007, 5.629], [2.82, 4.536, 12.591], [7.558, 1.371, 11.807], [5.584, 7.401, 12.061], [7.656, 7.454, 10.242], [7.172, 8.71, 6.31], [9.489, 3.563, 11.192], [8.641, 5.513, 13.361], [8.358, 9.813, 5.941], [4.127, 9.036, 5.816], [3.829, 6.07, 5.734], [2.122, 2.226, 5.434], [6.045, 7.824, 10.591], [5.195, 0.337, 10.47], [5.762, 9.239, 5.644], [9.883, 8.59, 9.017], [4.837, 7.419, 15.093], [7.575, 4.045, 17.832], [9.289, 2.796, 17.587], [4.039, 10.328, 21.741], [0.537, 6.447, 23.221], [2.286, 2.492, 22.844], [4.07, 9.362, 17.84], [7.534, 5.084, 21.751], [5.821, 6.713, 19.193], [2.287, 7.744, 22.849], [9.277, 6.494, 21.269], [7.539, 8.892, 23.276], [9.274, 1.244, 21.258], [0.536, 8.89, 23.272], [4.002, 10.654, 19.571], [0.536, 5.081, 21.746], [7.585, 10.604, 19.619], [0.753, 7.781, 19.035], [7.076, 9.139, 15.583], [5.789, 9.214, 21.46], [2.232, 4.986, 17.899], [2.286, 6.493, 21.266], [9.164, 8.087, 17.616], [0.294, 9.335, 17.876], [7.534, 3.639, 23.274], [7.536, 10.33, 21.741], [9.283, 3.968, 21.457], [9.3, 6.662, 19.115], [9.286, 9.214, 21.457], [0.535, 10.329, 21.743], [7.531, 1.197, 23.215], [0.509, 2.627, 19.557], [7.54, 9.348, 18.007], [9.163, 10.604, 17.578], [9.282, 2.493, 22.843], [5.785, 3.967, 21.46], [2.199, 1.414, 19.102], [5.788, 6.496, 21.268], [3.798, 5.138, 15.894], [2.207, 10.321, 17.78], [0.483, 3.947, 18.076], [3.87, 1.791, 14.792], [4.038, 1.194, 23.214], [2.288, 3.964, 21.454], [0.537, 3.637, 23.267], [9.22, 1.474, 19.161], [5.784, 1.244, 21.256], [4.037, 8.889, 23.272], [3.87, 2.618, 19.036], [2.287, 9.214, 21.457], [7.589, 5.336, 19.562], [5.788, 7.743, 22.854], [7.483, 7.896, 19.434], [4.214, 4.214, 17.712], [5.784, 2.49, 22.844], [9.364, 5.283, 17.673], [4.107, 7.881, 19.379], [0.528, 1.197, 23.214], [5.688, 1.545, 19.095], [7.476, 2.63, 19.328], [2.411, 6.59, 19.121], [5.901, 5.369, 17.666], [2.064, 9.622, 13.838], [1.716, 2.376, 17.272], [7.533, 6.447, 23.231], [9.285, 7.744, 22.853], [4.033, 3.636, 23.274], [4.037, 5.081, 21.748], [2.284, 1.242, 21.261], [4.148, 5.308, 19.542], [4.036, 6.446, 23.223], [0.488, 5.359, 19.656], [10.356, 0.923, 14.621], [0.411, 10.582, 19.564], [7.878, 4.022, 15.539], [3.915, 9.895, 15.936], [4.183, 5.978, 12.28], [5.814, 2.874, 17.45], [4.92, 3.362, 14.266], [8.861, 9.662, 14.284], [8.258, 8.703, 12.59], [5.467, 10.694, 14.587], [5.818, 10.524, 17.779], [2.025, 10.498, 11.932], [2.104, 0.76, 15.581], [3.122, 7.421, 17.186], [9.194, 2.509, 14.98], [6.105, 4.852, 13.679], [0.884, 9.113, 15.978], [9.432, 7.12, 12.16]]}, "notes_on_the_results": {"known_limit": "Where our DFT code holds a lanthanide's 4f shell in the core, it uses pslibrary's PAW files with an added f projector. That projector was set by agreement with VASP, so a repeat in VASP isn't wholly independent. "}, "run_times": ["melt and quench of 2 cells with the learned potential PET-MAD, 64 runs (162 atoms): 2,277 to 5,205 s each on 4 vCPUs (AMD EPYC, Intel Xeon).", "r²SCAN relaxation in our DFT code, 122 runs (162 atoms): 187 to 1,549 s each on 16 vCPUs (AMD EPYC, Intel Xeon).", "HSE06 single point in our DFT code, 3 runs (162 atoms): 560 to 1,473 s each on 16 vCPUs (AMD EPYC, Intel Xeon)."]}